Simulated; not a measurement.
{"formula": "BeSnAsP", "space_group": "I2_12_12_1", "property": "point defect", "of": {"defect": "P on As's site"}, "method": {"name": "HSE06 supercell at one k-point, with the atoms held where r²SCAN left them after a search in PBEsol, and corrected for its size", "program": "VASP 6.6.1, with our DFT code for the band gap and the permittivities, and pydefect 0.10.1 for the correction"}, "notes": ["Charges from +2 to −2 were calculated, in a supercell of 48 atoms whose images lie 10.3 Å apart. There, at one mean-value k-point, away from Γ, VASP relaxed 13 defect structures with PBEsol, and then, with r²SCAN, the best at each charge that the defect held. A relaxation stops, often at its first step in the second functional, once it is predicted to gain under 4 meV more in the first or 8 meV in the second, and that gain is counted. One that runs out of steps may have up to 50 meV left. The size correction (after Kumagai and Oba) uses a static permittivity of 12.4 to 12.6 by axis.", "An electron that might trap itself beside it wasn't sought. Only the nearest neighbours are listed, so longer bonds may be left out."], "structure": {"cell": {"a": 5.509, "b": 5.508, "c": 11.087}, "sites": [["Be", "4c", 0, 0.25, 0.1321], ["Sn", "4c", 0, 0.25, 0.6268], ["As", "4b", 0.25, 0.443, 0], ["P", "4a", 0.2026, 0, 0.25]], "relaxed_in": "r²SCAN", "starting_structure": "a calculated one from the Open Quantum Materials Database"}, "values": {"host_band_gap_eV": 1.38, "stable_charges": [0], "transition_levels": []}, "ground_state": {"method": "r²SCAN", "program": "our DFT code", "energy_above_hull_meV_per_atom": 8, "magnetic_order": "none"}, "notes_on_the_results": {"notes": ["VASP then ran HSE06 on one of the defect's structures and on the perfect cell, with the atoms held. Those are the states that were stable in r²SCAN or might become so, and the hybrid hasn't tested any other charge. The valence-band top is the perfect cell's highest level, moved by r²SCAN's step from its k-point to the true top, and the gap of 1.4 eV is HSE06's by our DFT code. These values leave out spin–orbit coupling, which narrows the ground state's gap by 0.04 eV.", "The defect is neutral at every Fermi level, with no level found in the gap. No positive state was found to be stable in the gap. No negative state was found to be stable in the gap.", "Counting from the valence-band top, the study from r²SCAN's energies, in the same gap, has no level in the gap.", "At a charge of 0, it has 2 Be at 2.21 Å and 2 Sn at 2.52 Å, where As had 2 Be at 2.27 Å and 2 Sn at 2.59 Å.", "The remaining notes are on the crystal's structure and ground state.", "At its size, the gap in r²SCAN is typically 20 to 40% too narrow, by our tests, and can be under half the real one."], "on_the_method": {"known_error": "This sort of defect wasn't checked systematically, but donors' levels deeper than 0.1 eV were 0.3 eV from measured ones on average, and anion vacancies' 0.5 eV."}}, "run_times": {"this_property": ["Our DFT code, r²SCAN single point (8 atoms, 48 k-points): 8 s on 4 vCPUs (AMD EPYC).", "Our DFT code, HSE06 single point with band energies (8 atoms, 5×5×5 k-mesh, bands at 4 k-points): 99 s on 16 vCPUs (AMD EPYC).", "Our DFT code, r²SCAN single point with band energies (8 atoms, 128 k-points, bands at 4 k-points): 10 s on 4 vCPUs (AMD EPYC).", "Our DFT code, r²SCAN DFPT Γ-point phonons, permittivity and Born charges with their ground state (8 atoms, 128 k-points, 432-point k-mesh for the density and further k-points of its own for the field's response): 3.2 min on 16 vCPUs (AMD EPYC).", "pydefect, finite-size charge corrections, 11 runs: 2 to 3 s each on 4 vCPUs (AMD EPYC), summing to 23 s.", "Its runs, timed or not, include those on the perfect crystal, and the semilocal search for the defect's structures."]}}